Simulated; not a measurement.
{"formula": "BaCoP2O7", "space_group": "P-1", "property": "phonon spectrum", "method": {"name": "harmonic phonons by finite displacements in r²SCAN+U", "program": "The DFT code for the forces and phonopy 4.13 for the interpolation, with our own scripts for the force constants and sums", "known_error": "In our tests of r²SCAN on magnetic insulators, mostly with a U, the highest optical frequency at Γ, without any longitudinal shift, was typically 1% from the measured one and at worst 35% (17 crystals), and the entropy, which lacks the spins' part, up to 22% too low (4)."}, "notes": ["The force constants are from frozen waves at 8 distinct wavevectors, on a superlattice that is at least 10 Å across.", "The LO–TO splitting is from Born charges and ε∞ found by perturbation theory with PBEsol+U, on the crystal as relaxed in PBEsol+U, with a U of 3.32 eV on Co, so the longitudinal modes and the highest frequency are less sure than the rest.", "The optical frequencies at Γ are without the shift of the longitudinal modes.", "The sums over the modes are given whether or not the crystal survives to each temperature, and leave out anharmonicity, thermal expansion and the spins' part.", "An instability between the calculated wavevectors could be missed, as could a weak one to a uniform strain.", "The Debye temperature is that of a Debye spectrum with the same mean frequency, and can lie far from the usual one, which rests on the sound waves.", "The dispersion's lines are in the reciprocal axes of the conventional cell, and run from Γ up to the wave that doubles the primitive cell. A point with * is interpolated, which is least sure for the lowest branches, and can make a real mode imaginary. At ζ = 0 the longitudinal modes have their shift for that direction.", "Wavevectors q are in the reciprocal axes of the conventional cell.", "The remaining notes are on the crystal's structure and ground state.", "In our tests on oxides, the gap in r²SCAN with a U missed measured ones by 0.5 eV on average, and was about as often too wide as too narrow.", "r²SCAN+U can choose the wrong magnetic order, or give one to a crystal that really has none."], "structure": {"cell": {"a": 5.337, "b": 7.33, "c": 7.596, "alpha": 102.75, "beta": 91.89, "gamma": 94.03}, "sites": [["Ba", "2i", 0.2037, 0.2761, 0.4316], ["Co", "2i", 0.1975, 0.1157, 0.8958], ["P", "2i", 0.2912, 0.6884, 0.9008], ["P", "2i", 0.2995, 0.7682, 0.2869], ["O", "2i", 0.0722, 0.8867, 0.2999], ["O", "2i", 0.1048, 0.8438, 0.9105], ["O", "2i", 0.2123, 0.52, 0.7554], ["O", "2i", 0.2726, 0.6262, 0.0912], ["O", "2i", 0.2957, 0.6511, 0.4272], ["O", "2i", 0.4394, 0.2278, 0.1059], ["O", "2i", 0.4533, 0.1113, 0.7032]], "relaxed_in": "r²SCAN+U (U = 2.3 eV on Co)", "starting_structure": "a measured one from the Crystallography Open Database"}, "values": {"has_imaginary_modes": false, "highest_frequency_cm-1": 1254, "optical_frequencies_at_gamma_cm-1": [61, 70, 76, 98, 100, 108, 118, 129, 134, 136, 140, 146, 149, 154, 163, 172, 178, 202, 204, 205, 215, 232, 243, 280, 281, 296, 303, 333, 343, 349, 353, 372, 378, 460, 461, 485, 486, 496, 499, 530, 538, 555, 565, 576, 585, 616, 617, 753, 769, 908, 909, 960, 974, 997, 1013, 1035, 1042, 1057, 1063, 1135, 1138, 1205, 1217], "highest_longitudinal_frequency_at_gamma_cm-1": 1254, "frequencies_at_zone_boundary_cm-1": {"q = (0, 1/2, 0)": [38, 42, 59, 61, 65, 90, 94, 98, 106, 109, 124, 128, 129, 141, 150, 154, 156, 169, 172, 189, 200, 205, 210, 233, 247, 248, 280, 282, 296, 302, 339, 341, 348, 349, 373, 374, 460, 460, 487, 491, 495, 502, 535, 536, 560, 563, 577, 583, 615, 618, 765, 766, 904, 913, 973, 978, 1009, 1011, 1036, 1041, 1060, 1063, 1138, 1148, 1215, 1249], "q = (0, 0, 1/2)": [39, 53, 62, 69, 87, 88, 90, 101, 111, 112, 129, 133, 134, 138, 146, 151, 158, 166, 178, 180, 199, 207, 211, 222, 226, 245, 279, 283, 298, 299, 335, 335, 348, 353, 371, 376, 462, 463, 484, 486, 501, 502, 530, 540, 565, 570, 585, 611, 616, 618, 754, 768, 910, 931, 975, 988, 997, 1013, 1036, 1040, 1060, 1061, 1145, 1149, 1218, 1227], "q = (1/2, 1/2, 0)": [48, 65, 78, 86, 90, 92, 102, 110, 115, 122, 126, 131, 145, 147, 162, 175, 179, 188, 191, 200, 202, 206, 220, 233, 257, 264, 264, 281, 290, 290, 333, 335, 349, 362, 388, 392, 463, 467, 481, 489, 492, 505, 533, 541, 552, 564, 581, 584, 609, 610, 758, 762, 893, 899, 962, 972, 995, 1018, 1049, 1050, 1104, 1124, 1134, 1147, 1203, 1219], "q = (0, 1/2, 1/2)": [49, 55, 56, 83, 84, 90, 91, 99, 112, 118, 120, 128, 133, 136, 147, 151, 154, 156, 171, 195, 202, 205, 218, 230, 242, 248, 281, 286, 292, 303, 328, 330, 345, 355, 369, 371, 462, 463, 485, 490, 494, 508, 535, 536, 564, 577, 579, 601, 613, 617, 753, 767, 919, 920, 973, 979, 1005, 1010, 1033, 1041, 1059, 1063, 1140, 1186, 1196, 1228], "q = (1/2, 0, 0)": [59, 68, 70, 76, 83, 93, 99, 105, 120, 123, 125, 139, 141, 145, 159, 178, 180, 188, 191, 195, 208, 211, 216, 221, 259, 259, 269, 274, 289, 293, 333, 338, 350, 360, 388, 392, 465, 471, 478, 489, 498, 500, 537, 539, 554, 559, 580, 592, 609, 611, 758, 760, 895, 898, 968, 972, 1007, 1011, 1037, 1056, 1112, 1125, 1129, 1149, 1201, 1215], "q = (1/2, 0, 1/2)": [63, 64, 81, 82, 82, 92, 100, 117, 117, 126, 133, 137, 140, 144, 156, 167, 182, 186, 191, 199, 203, 204, 218, 220, 255, 258, 274, 280, 294, 296, 325, 339, 353, 357, 390, 393, 461, 463, 482, 484, 496, 496, 540, 549, 555, 574, 580, 587, 608, 609, 756, 760, 897, 903, 968, 976, 1006, 1010, 1038, 1062, 1109, 1131, 1134, 1141, 1198, 1208], "q = (1/2, 1/2, 1/2)": [65, 71, 75, 86, 90, 97, 106, 109, 116, 118, 127, 138, 144, 148, 157, 174, 178, 180, 192, 196, 197, 202, 222, 231, 255, 264, 268, 284, 292, 302, 326, 329, 355, 355, 388, 396, 461, 461, 484, 484, 491, 501, 543, 544, 560, 573, 576, 582, 609, 609, 758, 759, 894, 902, 964, 976, 996, 1016, 1052, 1053, 1111, 1130, 1132, 1140, 1204, 1207]}, "dispersion_cm-1": {"(ζ, 0, 0)": {"ζ = 0": [0, 0, 0, 61, 73, 76, 101, 108, 108, 118, 133, 134, 138, 140, 148, 149, 154, 163, 176, 178, 202, 205, 211, 215, 232, 247, 281, 282, 303, 330, 333, 348, 349, 354, 374, 378, 460, 461, 485, 486, 496, 499, 530, 538, 559, 565, 585, 589, 616, 617, 753, 769, 908, 909, 964, 974, 1003, 1013, 1036, 1042, 1063, 1128, 1135, 1144, 1217, 1219], "ζ = 1/4*": [40, 42, 65, 76, 79, 92, 101, 108, 118, 125, 129, 132, 137, 146, 154, 156, 166, 175, 181, 187, 202, 208, 218, 222, 241, 248, 273, 279, 296, 313, 333, 343, 352, 358, 378, 386, 463, 467, 481, 488, 497, 498, 535, 538, 556, 562, 582, 591, 613, 614, 754, 766, 901, 903, 966, 973, 1002, 1018, 1034, 1046, 1088, 1127, 1132, 1148, 1209, 1217], "ζ = 1/2": [59, 68, 70, 76, 83, 93, 99, 105, 120, 123, 125, 139, 141, 145, 159, 178, 180, 188, 191, 195, 208, 211, 216, 221, 259, 259, 269, 274, 289, 293, 333, 338, 350, 360, 388, 392, 465, 471, 478, 489, 498, 500, 537, 539, 554, 559, 580, 592, 609, 611, 758, 760, 895, 898, 968, 972, 1007, 1011, 1037, 1056, 1112, 1125, 1129, 1149, 1201, 1215]}, "(0, ζ, 0)": {"ζ = 0": [0, 0, 0, 61, 76, 77, 100, 101, 108, 118, 129, 134, 136, 140, 149, 154, 163, 166, 176, 178, 202, 204, 205, 232, 237, 245, 281, 284, 297, 303, 333, 344, 349, 354, 375, 378, 460, 461, 486, 494, 496, 499, 530, 540, 557, 565, 576, 585, 616, 617, 763, 769, 909, 910, 974, 974, 1005, 1013, 1039, 1042, 1057, 1063, 1135, 1148, 1217, 1246], "ζ = 1/4*": [25, 31, 39, 60, 74, 77, 95, 104, 109, 114, 123, 131, 134, 140, 150, 155, 158, 167, 174, 186, 201, 204, 207, 233, 241, 247, 280, 283, 297, 303, 334, 344, 349, 351, 373, 376, 460, 461, 487, 492, 496, 501, 532, 538, 558, 565, 576, 584, 616, 618, 763, 768, 906, 912, 973, 977, 1006, 1012, 1037, 1042, 1058, 1063, 1137, 1148, 1216, 1248], "ζ = 1/2": [38, 42, 59, 61, 65, 90, 94, 98, 106, 109, 124, 128, 129, 141, 150, 154, 156, 169, 172, 189, 200, 205, 210, 233, 247, 248, 280, 282, 296, 302, 339, 341, 348, 349, 373, 374, 460, 460, 487, 491, 495, 502, 535, 536, 560, 563, 577, 583, 615, 618, 765, 766, 904, 913, 973, 978, 1009, 1011, 1036, 1041, 1060, 1063, 1138, 1148, 1215, 1249]}, "(0, 0, ζ)": {"ζ = 0": [0, 0, 0, 61, 71, 76, 99, 101, 108, 118, 131, 134, 136, 140, 147, 154, 163, 171, 178, 181, 202, 204, 205, 221, 232, 249, 281, 281, 297, 303, 333, 343, 349, 353, 372, 378, 461, 461, 485, 486, 496, 501, 530, 539, 565, 571, 585, 608, 617, 617, 753, 769, 909, 930, 974, 983, 997, 1013, 1035, 1042, 1058, 1063, 1135, 1153, 1217, 1230], "ζ = 1/4*": [25, 32, 59, 61, 77, 83, 92, 101, 105, 114, 131, 133, 133, 140, 149, 157, 163, 169, 175, 178, 200, 206, 207, 221, 229, 248, 280, 282, 297, 301, 332, 340, 351, 351, 371, 377, 462, 462, 484, 486, 498, 502, 530, 540, 564, 571, 585, 610, 616, 618, 753, 769, 909, 931, 974, 986, 997, 1013, 1036, 1041, 1058, 1062, 1139, 1152, 1217, 1229], "ζ = 1/2": [39, 53, 62, 69, 87, 88, 90, 101, 111, 112, 129, 133, 134, 138, 146, 151, 158, 166, 178, 180, 199, 207, 211, 222, 226, 245, 279, 283, 298, 299, 335, 335, 348, 353, 371, 376, 462, 463, 484, 486, 501, 502, 530, 540, 565, 570, 585, 611, 616, 618, 754, 768, 910, 931, 975, 988, 997, 1013, 1036, 1040, 1060, 1061, 1145, 1149, 1218, 1227]}}, "density_of_states": {"bin_width_cm-1": 100, "percent_of_modes": [10, 21, 14, 10, 8, 10, 3, 3, 1, 6, 7, 5, 3]}, "mean_frequency_cm-1": 467, "mean_frequency_by_element_cm-1": {"Ba": 97, "Co": 199, "P": 638, "O": 510}, "debye_temperature_of_the_mean_frequency_K": 897, "widest_gap_cm-1": 135, "branch_groups": [{"branches": 34, "range_cm-1": [0, 362], "kinetic_energy_percent": {"O": 55, "Ba": 18, "Co": 17, "P": 11}}, {"branches": 2, "range_cm-1": [368, 396], "kinetic_energy_percent": {"O": 78, "P": 13}}, {"branches": 2, "range_cm-1": [460, 471], "kinetic_energy_percent": {"O": 91}}, {"branches": 4, "range_cm-1": [477, 508], "kinetic_energy_percent": {"O": 82, "P": 17}}, {"branches": 8, "range_cm-1": [530, 618], "kinetic_energy_percent": {"O": 75, "P": 24}}, {"branches": 2, "range_cm-1": [753, 769], "kinetic_energy_percent": {"O": 56, "P": 44}}, {"branches": 2, "range_cm-1": [893, 942], "kinetic_energy_percent": {"O": 77, "P": 23}}, {"branches": 10, "range_cm-1": [960, 1186], "kinetic_energy_percent": {"O": 70, "P": 30}}, {"branches": 2, "range_cm-1": [1196, 1254], "kinetic_energy_percent": {"O": 57, "P": 43}}], "zero_point_energy_meV_per_atom": 86.9, "vibrational_free_energy_meV_per_atom": {"50 K": 87, "100 K": 85, "200 K": 75, "298 K": 59, "600 K": -22, "1000 K": -182}, "vibrational_entropy_J_per_K_mol_atoms": {"50 K": 1.7, "100 K": 5.5, "200 K": 12.8, "298 K": 18.8, "600 K": 32.3, "1000 K": 44.0}, "isochoric_heat_capacity_J_per_K_mol_atoms": {"50 K": 3.4, "100 K": 7.8, "200 K": 13.3, "298 K": 16.7, "600 K": 21.7, "1000 K": 23.6}, "isochoric_specific_heat_at_298_K_J_per_g_K": 0.497, "mean_on_site_force_constant_N_per_m": {"Ba": 92, "Co": 177, "P": 1014, "O": 350}, "rms_displacement_along_one_axis_at_298_K_Å": {"Ba": 0.095, "Co": 0.094, "P": 0.082, "O": 0.105}, "rms_displacement_along_one_axis_at_0_K_Å": {"Ba": 0.038, "Co": 0.044, "P": 0.042, "O": 0.06}, "rms_displacement_by_axis_at_298_K_Å": {"Ba": {"a": 0.1, "b": 0.099, "c": 0.088}, "Co": {"a": 0.081, "b": 0.114, "c": 0.086}, "P": {"a": 0.077, "b": 0.092, "c": 0.076}, "O": {"a": 0.103, "b": 0.116, "c": 0.097}}}, "ground_state": {"method": "r²SCAN+U", "program": "dft", "energy_above_hull_meV_per_atom": 0, "magnetic_order": "antiferromagnetic"}, "notes_on_the_results": {"notes": ["The zone's boundary is listed only where a wave doubles the cell. The softest mode there has 50% of its kinetic energy on Ba, 24% on O, 14% on Co and 13% on P, and moves the atoms mostly along a.", "The forces are those of its calculated antiferromagnetic order at 0 K."]}, "run_times": {"this_property": ["r²SCAN+U single point, 298 runs (spin-polarised): from 48 s (44 atoms, 24 k-points) to 4.2 min (88 atoms, 12 k-points) on 16 vCPUs, summing to 9.7 h.", "PBEsol+U single point, 3 runs (44 atoms, spin-polarised): from 15 s (18 k-points) to 53 s (80 k-points) on 16 vCPUs (AMD EPYC), summing to 90 s.", "PBEsol+U search for the lowest filling of the orbitals (44 atoms, 8 k-points, spin-polarised, light settings): 3.3 min on 4 vCPUs (AMD EPYC).", "PBEsol+U relaxation (44 atoms, 18 k-points, spin-polarised, 7 steps): 30 s on 16 vCPUs (AMD EPYC).", "PBEsol+U single point with band energies, 2 runs (44 atoms, 80 k-points, spin-polarised): 79 s (bands at 48 k-points) and 96 s (bands at 78 k-points) on 16 vCPUs (AMD EPYC).", "PBEsol+U DFPT permittivity and Born charges with their ground state (44 atoms, 18 k-points, 32-point k-mesh for the field's response in a reduced basis, spin-polarised): 11 min on 16 vCPUs (AMD EPYC).", "phonopy, phonon spectrum and thermal properties from given force constants (22 atoms): 10 s on 4 vCPUs (AMD EPYC).", "phonopy, phonon density of states from given force constants (22 atoms): 5 s on 4 vCPUs (AMD EPYC).", "phonopy, phonon dispersion from given force constants (22 atoms): 2 s on 4 vCPUs (AMD EPYC).", "Together these used 160 vCPU-hours."]}}